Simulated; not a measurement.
{"formula": "LuYO2(O2)", "space_group": "Cm", "property": "infrared spectrum", "method": {"name": "r²SCAN, from the harmonic vibrations at Γ and the Born charges", "program": "dft", "known_error": "In our tests of r²SCAN on 200 measured infrared and Raman lines of 41 crystals, half of the frequencies were within 1.6% and nine in ten within 7%, soft ones worst, but no intensity was compared with a measurement."}, "notes": ["By symmetry, the optical modes are 10A′ + 5A″, seen in both Raman and infrared spectra.", "Only a few kinds of bond are examined in naming a mode's motion, so it may also stretch others.", "The lines are at their harmonic, transverse frequencies. Stability away from Γ wasn't calculated. Intensities are areas, averaged over directions and for a mole of the formula as it's written. A relative one has the largest as 100. Brackets give the direction of the field that is absorbed. Only the main shares of the kinetic energy are given.", "The remaining notes are on the crystal's structure and ground state.", "The gap in r²SCAN is typically 20 to 30% too narrow, by our tests."], "values": {"infrared_active_lines": 15, "strongest_line_cm-1": 307, "its_intensity_km_per_mol": 918, "total_intensity_km_per_mol": 3320, "highest_polar_longitudinal_frequency_cm-1": 909, "lines": [{"frequency_cm-1": 122, "symmetry": "A″ (∥ b)", "relative_intensity": 0, "raman_active": true, "kinetic_energy": "Y 53%, Lu 38%"}, {"frequency_cm-1": 128, "symmetry": "A′ (⊥ b)", "relative_intensity": 0, "raman_active": true, "kinetic_energy": "Y 56%, Lu 39%"}, {"frequency_cm-1": 235, "symmetry": "A′ (⊥ b)", "relative_intensity": 3, "raman_active": true, "kinetic_energy": "Y 47%, Lu 43%"}, {"frequency_cm-1": 253, "symmetry": "A′ (⊥ b)", "relative_intensity": 44, "raman_active": true, "kinetic_energy": "O 86%", "motion": "shifts O₂ groups"}, {"frequency_cm-1": 283, "symmetry": "A″ (∥ b)", "relative_intensity": 58, "raman_active": true, "kinetic_energy": "O 85%", "motion": "shifts O₂ groups"}, {"frequency_cm-1": 307, "symmetry": "A′ (⊥ b)", "relative_intensity": 100, "raman_active": true, "kinetic_energy": "O 74%, Y 24%", "motion": "stretches Y–O and Lu–O"}, {"frequency_cm-1": 366, "symmetry": "A′ (⊥ b)", "relative_intensity": 3, "raman_active": true, "kinetic_energy": "O 99%", "motion": "turns O₂ groups"}, {"frequency_cm-1": 370, "symmetry": "A″ (∥ b)", "relative_intensity": 0, "raman_active": true, "kinetic_energy": "O 95%", "motion": "turns O₂ groups"}, {"frequency_cm-1": 399, "symmetry": "A″ (∥ b)", "relative_intensity": 55, "raman_active": true, "kinetic_energy": "O 94%", "motion": "stretches Lu–O and Y–O"}, {"frequency_cm-1": 427, "symmetry": "A′ (⊥ b)", "relative_intensity": 76, "raman_active": true, "kinetic_energy": "O 94%", "motion": "stretches Lu–O and Y–O"}, {"frequency_cm-1": 438, "symmetry": "A″ (∥ b)", "relative_intensity": 3, "raman_active": true, "kinetic_energy": "O 97%", "motion": "stretches Y–O"}, {"frequency_cm-1": 463, "symmetry": "A′ (⊥ b)", "relative_intensity": 3, "raman_active": true, "kinetic_energy": "O 98%", "motion": "stretches Y–O"}, {"frequency_cm-1": 469, "symmetry": "A′ (⊥ b)", "relative_intensity": 14, "raman_active": true, "kinetic_energy": "O 99%", "motion": "stretches Lu–O"}, {"frequency_cm-1": 477, "symmetry": "A′ (⊥ b)", "relative_intensity": 2, "raman_active": true, "kinetic_energy": "O 97%", "motion": "stretches Y–O and Lu–O"}, {"frequency_cm-1": 909, "symmetry": "A′ (⊥ b)", "relative_intensity": 0, "raman_active": true, "kinetic_energy": "O 100%", "motion": "stretches O–O"}]}, "structure": {"cell": {"a": 6.77, "b": 3.65, "c": 6.103, "beta": 96.04}, "sites": [["Lu", "2a", 0, 0, 0], ["Y", "2a", 0.3635, 0, 0.457], ["O", "2a", 0.0346, 0, 0.3693], ["O", "2a", 0.327, 0, 0.0773], ["O", "2a", 0.5872, 0, 0.7842], ["O", "2a", 0.7745, 0, 0.6817]], "relaxed_in": "r²SCAN", "starting_structure": "a calculated one from the Alexandria database"}, "ground_state": {"method": "r²SCAN", "program": "dft", "energy_above_hull_meV_per_atom": 17, "magnetic_order": "none"}, "notes_on_the_results": {"notes": ["The Born charges, as means over directions and each element's atoms, are 3.58 for Lu, 3.70 for Y and −1.82 for O. A line's dipole needn't follow from the mean Born charges, since their principal values run from −2.60 to −0.92 for O."]}, "run_times": {"this_property": ["r²SCAN DFPT Γ-point phonons, permittivity and Born charges with their ground state (6 atoms, 128 k-points, further k-points of its own for the field's response): 22 s on 4 vCPUs (Intel Xeon 6975P-C)."]}}